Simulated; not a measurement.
{"formula": "Y2IrSi2", "space_group": "P4/mbm", "property": "plasma frequency and Fermi velocity", "method": {"name": "r²SCAN", "program": "Our DFT code and BoltzTraP2 26.3.1", "known_error": "In our tests on 28 metals, its plasma frequencies missed the measured ones by 13% in the median and were mostly too high, most of all in the magnets Fe and FeSn, at 1.7 and 2.6 times the measured."}, "notes": ["BoltzTraP2 interpolated the bands from 273 irreducible k-points. The sums over the Fermi surface are at 300 K, without spin–orbit coupling. The plasma frequency is Drude's, unscreened. All electrons are taken to have one mean free path λ, which isn't calculated. Correlations that make electrons heavier are left out."], "caution": "The crystal's structure or ground state is in some doubt; see the notes after the results.", "structure": {"cell": {"a": 6.498, "c": 4.475}, "sites": [["Y", "4g", 0.1756, 0.6756, 0], ["Ir", "2b", 0, 0, 0.5], ["Si", "4h", 0.3666, 0.8666, 0.5]], "relaxed_in": "r²SCAN", "starting_structure": "a calculated one from the Open Quantum Materials Database"}, "values": {"plasma_frequency_eV": 3.22, "rms_fermi_velocity_1e5_m_per_s": 3.93, "resistivity_times_mean_free_path_1e-16_ohm_m2": 19.4, "lowest_plasma_frequency_eV": 3.15, "highest_plasma_frequency_eV": 3.25, "resistivity_times_mean_free_path_along_best_axis_1e-16_ohm_m2": 19.4, "resistivity_times_mean_free_path_along_worst_axis_1e-16_ohm_m2": 19.5}, "ground_state": {"method": "r²SCAN", "program": "our DFT code", "energy_above_hull_meV_per_atom": 33, "magnetic_order": "none"}, "repeats": [{"of": "a sum over the Fermi surface", "report": ["Fermi surface at 300 K, on the structure that our DFT code relaxed, by BoltzTraP2 on VASP's bands in r²SCAN without spin–orbit coupling.", "The plasma frequency is 3.24 eV in the ab plane and 3.17 along c, with a root mean square of 3.22. The root-mean-square velocity is 3.93 × 10⁵ m/s. On its own k-mesh and at 300 K, this sum has 0.49 states per eV and atom at the Fermi level.", "With one mean free path for all electrons, the resistivity times that path is 19.5 × 10⁻¹⁶ Ω m² in the ab plane and 19.3 along c, with a harmonic mean of 19.4.", "Each run chooses its own uniform k-mesh, which here has 2,800 points, so part of any difference from another run may be the mesh's."], "run_times": {"this_calculation": ["BoltzTraP2, band interpolation and Boltzmann transport, 3 runs (10 atoms, 6 bands): from 3 s (117 irreducible k-points) to 5 s (48 irreducible k-points) on 4 vCPUs (AMD EPYC), summing to 12 s."]}}], "notes_on_the_results": {"notes": ["The plasma frequency is 3.25 eV in the ab plane and 3.15 along c, with a root mean square of 3.22. On their own k-mesh, these sums have 0.49 states per eV and atom at the Fermi level.", "The resistivity times λ is 19.4 × 10⁻¹⁶ Ω m² in the ab plane and 19.5 along c, with a harmonic mean of 19.4.", "The remaining notes are on the crystal's structure and ground state.", "Another structure of this formula, one built by analogy with a form of Y₂RhSi₂, in space group C2/m, lies 33 meV per atom below the crystal."]}, "run_times": {"this_property": ["Our DFT code, r²SCAN single point with band energies (10 atoms, 216 k-points, bands at 48 k-points): 12 s on 4 vCPUs (AMD EPYC).", "Our DFT code, r²SCAN single point with band energies, 4 runs (10 atoms, 216 k-points): from 5 s (bands at 117 k-points) to 11 s (bands at 320 k-points) on 16 vCPUs, summing to 34 s.", "BoltzTraP2, band interpolation and Boltzmann transport, 3 runs (10 atoms, 6 bands): from 5 s (48 irreducible k-points) to 5 s (273 irreducible k-points) on 4 vCPUs (AMD EPYC), summing to 15 s.", "Together these used 11 vCPU-minutes."]}}